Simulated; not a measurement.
{"formula": "Pt6Zn8Al", "space_group": "R-3", "property": "relaxed structure and formation energy", "method": {"name": "r²SCAN", "program": "our DFT code", "known_error": "On alloys and other crystals with few anions or none in our tests, it missed measured formation enthalpies by 0.05 eV per atom and volumes by 1.5% on average. Its competing phases and elements may have used any of our builds. Put on one zero, their energies agreed within 0.13 meV per atom in nine of ten, but about one magnetic run in fifty ended in another state."}, "notes": ["A learned potential took the relaxation's first steps, and DFT finished it. No distortion of lower symmetry was looked for, except any that an order of spins or orbitals brings, so the crystal may be unstable against one.", "The values with spin–orbit coupling rest on a further run, with no atom moved. All the others leave it out. In our tests on six compounds, our DFT code and VASP differed by 0.01 eV per atom on average in the coupling's effect on the formation energy.", "The hull is built from a list of measured and predicted phases of these elements, in the same method. Most of those were relaxed by a learned potential and then loosely by DFT, which in a few left the potential's cell as it was.", "In our tests the cohesive energies of 22 transition metals missed by 0.4 eV per atom on average, and a compound carries its elements' errors in proportion.", "The states at the Fermi level are averaged over about 0.1 eV.", "A label such as Zn1 counts that element's sites, in the structure's order.", "The formation energy is relative to fcc Pt, hcp Zn and fcc Al.", "Our list of phases has no other structure of this formula, so none was compared."], "structure": {"cell": {"a": 7.319, "c": 15.543}, "sites": [["Pt", "18f", 0.0008, 0.3297, 0.0514], ["Zn", "6c", 0, 0, 0.3321], ["Zn", "18f", -0.0004, 0.3341, 0.8799], ["Al", "3a", 0, 0, 0]], "relaxed_in": "r²SCAN", "before_relaxation": {"source": "a calculated one from the Alexandria database", "space_group": "R-3", "cell": {"a": 7.391, "c": 15.763}, "sites": [["Pt", "18f", 0.0013, 0.329, 0.0511], ["Zn", "6c", 0, 0, 0.3314], ["Zn", "18f", 0.0001, 0.3351, 0.8793], ["Al", "3a", 0, 0, 0]]}}, "values": {"formation_energy_eV_per_atom": -0.536, "energy_above_hull_meV_per_atom": 92, "cohesive_energy_eV_per_atom": 3.83, "band_gap_eV": 0.0, "states_at_fermi_level_per_eV_per_atom": 0.36, "unenhanced_sommerfeld_coefficient_mJ_per_K2_per_mol_of_atoms": 0.84, "density_g_per_cm3": 11.89, "volume_Å3_per_atom": 16.02, "magnetic_order": "none", "formation_energy_with_spin_orbit_eV_per_atom": -0.511, "band_gap_with_spin_orbit_eV": 0.0, "states_at_fermi_level_with_spin_orbit_per_eV_per_atom": 0.35, "dimensions_of_bonding": 3, "is_polar": false, "nearest_neighbours_Å": {"Pt–Zn": 2.52, "Pt–Al": 2.54}, "neighbours": {"Pt": "7 Zn at 2.52 to 2.68 Å, 1 Al at 2.54 Å and 3 Pt (2 at 2.89 and 1 at 2.96 Å)", "Zn1": "6 Pt at 2.58 Å and 6 Zn (3 at 3.06 and 3 at 3.08 Å)", "Zn2": "5 Pt at 2.52 to 2.68 Å, 5 Zn at 2.83 to 3.08 Å and 1 Al at 3.08 Å", "Al": "6 Pt at 2.54 Å and 6 Zn at 3.08 Å"}, "lowest_mixture_of_other_formulas": [{"formula": "Pt7Zn12", "space_group": "Pbam", "share_of_atoms": 0.76, "formation_energy_eV_per_atom": -0.542, "structure_is_from": "the Materials Project"}, {"formula": "Pt6Zn5Al", "space_group": "Immm", "share_of_atoms": 0.128, "formation_energy_eV_per_atom": -0.721, "structure_is_from": "Alexandria"}, {"formula": "PtAl", "space_group": "P2_13", "share_of_atoms": 0.112, "formation_energy_eV_per_atom": -1.11, "structure_is_from": "the Materials Project"}], "energy_above_that_mixture_meV_per_atom": 92}, "notes_on_the_results": {"notes": ["No lower state came from starting with parallel spins."]}, "run_times": {"relaxation_and_ground_state": ["The learned potential PET-MAD, first guess at the structure, which DFT may not use (15 atoms): 11 s on 4 vCPUs (AMD EPYC).", "Our DFT code, r²SCAN single point, 2 runs (15 atoms): 16 s (162 k-points, light settings) and 17 s (50 k-points, spin-polarised) on 4 vCPUs (Intel Xeon).", "Our DFT code, r²SCAN single point, 3 runs (15 atoms): from 8 s (162 k-points, spin-polarised, light settings) to 17 s (448 k-points) on 16 vCPUs (Intel Xeon), summing to 35 s.", "Our DFT code, r²SCAN relaxation (15 atoms, 162 k-points, 5 steps): 10 s on 16 vCPUs (Intel Xeon).", "Our DFT code, r²SCAN single point with band energies (15 atoms, 162 k-points, bands at 172 k-points): 17 s on 16 vCPUs (Intel Xeon).", "Our DFT code, r²SCAN single point with density of states (15 atoms, 80 k-points, 640-point k-mesh for the density of states): 12 s on 16 vCPUs (Intel Xeon).", "Our DFT code, r²SCAN+SOC single point with density of states (15 atoms, 80 k-points, 640-point k-mesh for the density of states): 76 s on 16 vCPUs (Intel Xeon).", "Together these used 43 vCPU-minutes."]}}